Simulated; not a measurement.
{"material": "amorphous SiO₂/largely crystalline HfO₂ with an oxide layer of 75% La and 25% Zr", "family": "dipole layers between amorphous silica and largely crystalline hafnia", "design": {"dopant": "La", "codopant": "Zr", "share": 25}, "added_cations_1e14_per_cm2": {"La": 5.44, "Zr": 1.81}, "method": "Learned potentials made this structure. NEP89 quenched the two films, and PET-MAD relaxed them, and then, with every mass set to 25 u, melted the middle of the stack at 5000 K, held it at 3200 K for 4.5 ps, cooled it to 1400 K in 9 ps and then to 100 K, and relaxed it. r²SCAN at 500 eV (PAW, Γ point, dipole correction) then relaxed it for up to 12 steps, towards 0.12 eV/Å. Atoms tagged 0 stayed where the potentials put them, and those tagged 2 moved as one body. The undoped stacks' and crystalline oxides' values were calculated beforehand in the DFT code, with the same PAW files. A threshold shift is the vacuum step of a blank, which is the same stack with a layer of HfO₂, less this stack's.", "check_against_measurements": "This method missed its check: for six elements, differences between mean shifts were 0.32 V off, where 0.25 was allowed and predicting no change gives 0.44. That supports a large change's direction, and not its size. The other quantities are unchecked. No measured shift was compared for Zr.", "limits": "There is no silicon channel, gate metal or fixed charge, and the layer was put at the interface by hand. The potentials have no explicit long-range electrostatics. PET-MAD's energies favour large dipoles more than r²SCAN's do, so it probably exaggerates differences between layers. The slab's free faces can set its gap. The melt's height is fixed by an assumed volume for each oxide, which the added thickness mostly repeats.", "note": "This is one small glass. Its step scatters from glass to glass by 0.6 to 1.2 V, depending on the layer, so only the mean of many is a prediction. A state's shares are as the DFT code divides it among the atoms, and another division would give other shares.", "zero_of_the_shifts": "The blank only adds HfO₂ to HfO₂, which should shift nothing, yet its vacuum step lies 0.26 ± 0.05 V from that of the stack with no layer, for an unknown cause. So the zero of these shifts is unsure by about that much, and those from the blank were mostly more negative than the measured ones.", "threshold_shift_of_all_cells_V": {"mean": -0.582, "standard_error": 0.071, "cells": 128, "mean_from_the_stack_with_no_layer": -0.317}, "r2SCAN": {"vacuum_step_hafnia_less_silica_eV": -1.025, "slab_gap_eV": 3.986, "highest_filled_state_shares": {"O": 0.94, "Si": 0.03, "Hf": 0.01, "La": 0.02, "Zr": 0.0}, "lowest_empty_state_shares": {"O": 0.42, "Si": 0.0, "Hf": 0.55, "La": 0.03, "Zr": 0.0}, "threshold_shift_V": 0.291, "largest_force_left_eV_per_angstrom": 0.504, "dopants": {"La": {"effective_coordination_number": 6.2, "oxygen_bond_angstrom": 2.483, "share_of_its_oxygens_on_Si": 0.53, "share_of_its_oxygens_on_Hf": 0.74}, "Zr": {"effective_coordination_number": 4.49, "oxygen_bond_angstrom": 2.034, "share_of_its_oxygens_on_Si": 0.78, "share_of_its_oxygens_on_Hf": 0.22}}, "Si_O_Si_bridges": 36, "oxygens_on_one_Si": 24, "O_O_bonds": 0}, "structure_from_the_learned_potentials": {"cell_angstrom": [10.5, 10.5, 29.0], "elements": "O O Si O O O O O O O Si O O O Si Si O O Si Si O O Si Si O O Si O Si Si O Si Si Si Si Si O Si Si O Si O Si O O O O O Si O O O O O O Si O O O O O O O Si O O Si O O O O O O Hf Hf Hf O O O Hf O O O O O Hf O O O Hf Hf Hf O O O Hf O O O O O Hf O O O O O O O Hf O O O O Hf O Hf O O Hf Hf O O O Hf O O O O O Hf O Hf Hf Hf Hf O Hf O O O Hf O Hf O La La La La La O O O O La O O O O O Zr O O Zr O", "tags": "101000101101001011110110100000111000111111111010111100001000001000010111221122212111221111121222212112122121221211111212211122222221111211122221111111111111111111111", "positions_angstrom": [[8.688, 9.159, 9.961], [10.096, 2.97, 6.08], [1.566, 9.806, 11.395], [10.276, 7.886, 8.203], [8.275, 9.634, 7.56], [0.673, 5.413, 7.321], [8.136, 4.172, 10.55], [6.567, 9.819, 5.415], [0.898, 6.171, 9.718], [0.704, 0.279, 12.422], [7.968, 6.648, 6.429], [5.531, 8.126, 12.309], [10.433, 0.871, 7.624], [6.603, 4.826, 8.421], [0.037, 6.449, 16.191], [10.237, 1.318, 6.07], [3.971, 1.048, 16.189], [9.364, 0.252, 14.463], [2.171, 8.628, 16.06], [1.303, 4.851, 10.555], [8.426, 7.992, 5.573], [3.53, 2.245, 11.211], [6.063, 6.535, 12.278], [3.906, 7.888, 7.979], [1.601, 5.454, 12.018], [9.047, 0.356, 5.445], [1.273, 0.52, 8.455], [5.052, 3.951, 6.599], [8.095, 9.594, 5.947], [8.754, 8.41, 8.511], [6.412, 6.2, 10.708], [8.038, 0.094, 10.523], [3.131, 2.673, 9.719], [2.573, 0.771, 5.915], [4.541, 2.48, 7.05], [5.128, 10.182, 6.08], [0.163, 6.119, 17.76], [10.421, 1.15, 13.56], [1.354, 6.918, 12.771], [10.293, 6.767, 13.272], [6.645, 4.73, 10.043], [8.101, 10.383, 12.145], [3.903, 2.62, 15.788], [2.584, 4.214, 9.817], [0.1, 3.721, 10.823], [2.347, 10.496, 7.351], [6.261, 5.979, 16.09], [4.578, 6.407, 7.83], [9.289, 3.144, 9.98], [8.812, 1.559, 10.125], [5.052, 5.433, 12.921], [5.625, 3.714, 10.712], [7.896, 7.128, 7.998], [5.435, 1.147, 6.762], [3.135, 2.264, 6.254], [9.962, 4.317, 7.042], [5.586, 0.948, 12.81], [4.354, 2.448, 8.656], [2.32, 7.533, 7.74], [6.473, 6.124, 6.072], [8.878, 5.3, 6.319], [1.109, 0.936, 5.235], [4.206, 8.486, 9.459], [0.96, 6.769, 8.215], [9.624, 3.639, 8.489], [4.681, 8.892, 6.965], [5.628, 5.337, 7.222], [1.838, 1.895, 9.103], [3.78, 10.468, 5.156], [1.261, 8.255, 11.789], [9.394, 2.265, 12.927], [1.138, 10.062, 9.802], [5.711, 5.675, 21.834], [6.965, 2.173, 23.415], [0.279, 2.236, 19.633], [6.051, 2.299, 19.705], [8.434, 5.677, 22.02], [5.711, 2.174, 21.833], [5.673, 0.424, 23.79], [3.416, 7.52, 18.529], [5.672, 7.43, 23.789], [1.742, 7.272, 19.596], [7.938, 5.429, 17.998], [9.421, 7.024, 20.156], [0.419, 3.926, 23.781], [9.55, 7.425, 22.308], [8.801, 8.943, 17.668], [1.587, 3.982, 19.281], [2.102, 9.292, 17.637], [7.496, 7.403, 16.995], [7.534, 1.376, 13.519], [6.968, 9.172, 23.415], [7.498, 6.511, 13.061], [3.186, 2.176, 22.029], [5.714, 9.17, 21.831], [9.548, 3.925, 22.307], [0.419, 0.425, 23.782], [4.72, 9.218, 18.057], [8.435, 9.174, 22.021], [10.192, 2.218, 17.655], [6.912, 0.396, 19.287], [4.298, 7.428, 22.319], [3.335, 7.532, 16.382], [8.115, 7.424, 23.838], [2.86, 3.926, 23.841], [4.449, 7.684, 20.204], [5.672, 3.928, 23.79], [4.525, 2.156, 18.342], [8.113, 3.925, 23.833], [1.71, 9.174, 23.415], [4.429, 0.285, 20.148], [0.418, 7.425, 23.782], [0.657, 5.132, 15.451], [9.705, 4.061, 20.176], [7.599, 5.756, 19.942], [3.868, 5.664, 18.046], [3.516, 0.43, 18.284], [0.462, 5.669, 21.825], [6.935, 8.64, 15.506], [1.712, 5.673, 23.414], [6.967, 5.675, 23.414], [1.881, 1.169, 19.095], [7.124, 2.669, 17.905], [8.832, 3.61, 15.58], [9.549, 0.426, 22.309], [3.183, 9.178, 22.029], [2.859, 0.426, 23.844], [3.184, 5.677, 22.028], [0.458, 2.173, 21.827], [8.115, 0.424, 23.836], [4.3, 0.426, 22.32], [9.754, 0.574, 20.095], [7.134, 4.17, 16.612], [0.4, 3.218, 16.082], [5.87, 9.219, 19.754], [4.3, 3.928, 22.318], [7.018, 3.957, 20.174], [3.425, 3.859, 18.573], [8.989, 6.701, 15.741], [0.46, 9.171, 21.827], [8.432, 2.174, 22.021], [1.712, 2.175, 23.413], [2.858, 7.426, 23.842], [0.481, 5.67, 19.686], [2.632, 9.649, 14.946], [0.082, 9.074, 19.203], [8.739, 8.423, 13.852], [4.018, 5.672, 15.065], [8.987, 4.651, 13.245], [8.137, 0.668, 17.154], [3.157, 10.047, 11.607], [0.818, 2.013, 14.615], [0.714, 7.909, 15.868], [6.79, 0.919, 15.28], [4.915, 9.916, 14.713], [2.52, 6.982, 13.848], [6.467, 0.058, 10.12], [5.106, 3.625, 16.273], [2.55, 3.248, 16.587], [6.833, 7.51, 19.054], [4.942, 9.524, 10.944], [6.915, 3.26, 13.277], [4.417, 3.745, 20.24], [4.956, 2.983, 12.456], [3.806, 3.039, 14.216]]}, "structure_after_r2SCAN": {"cell_angstrom": [10.5, 10.5, 29.0], "elements": "O O Si O O O O O O O Si O O O Si Si O O Si Si O O Si Si O O Si O Si Si O Si Si Si Si Si O Si Si O Si O Si O O O O O Si O O O O O O Si O O O O O O O Si O O Si O O O O O O Hf Hf Hf O O O Hf O O O O O Hf O O O Hf Hf Hf O O O Hf O O O O O Hf O O O O O O O Hf O O O O Hf O Hf O O Hf Hf O O O Hf O O O O O Hf O Hf Hf Hf Hf O Hf O O O Hf O Hf O La La La La La O O O O La O O O O O Zr O O Zr O", "tags": "101000101101001011110110100000111000111111111010111100001000001000010111221122212111221111121222212112122121221211111212211122222221111211122221111111111111111111111", "positions_angstrom": [[8.691, 9.163, 9.951], [10.096, 2.97, 6.08], [1.608, 9.813, 11.344], [10.276, 7.886, 8.203], [8.275, 9.634, 7.56], [0.673, 5.413, 7.321], [8.148, 4.187, 10.544], [6.567, 9.819, 5.415], [0.869, 6.18, 9.716], [0.648, 0.216, 12.33], [7.968, 6.648, 6.429], [5.589, 8.187, 12.228], [10.433, 0.871, 7.624], [6.603, 4.826, 8.421], [0.062, 6.121, 15.851], [10.237, 1.318, 6.07], [3.851, 0.973, 15.929], [9.312, 0.246, 14.36], [2.266, 8.386, 15.596], [1.33, 4.88, 10.546], [8.426, 7.992, 5.573], [3.466, 2.247, 11.155], [6.055, 6.572, 12.162], [3.906, 7.888, 7.979], [1.702, 5.502, 11.987], [9.047, 0.356, 5.445], [1.273, 0.52, 8.455], [5.052, 3.951, 6.599], [8.095, 9.594, 5.947], [8.754, 8.41, 8.511], [6.382, 6.227, 10.597], [8.035, 0.127, 10.432], [3.1, 2.695, 9.669], [2.573, 0.771, 5.915], [4.541, 2.48, 7.05], [5.128, 10.182, 6.08], [0.211, 5.21, 17.222], [10.39, 1.126, 13.455], [1.337, 6.965, 12.682], [10.247, 6.871, 13.035], [6.655, 4.733, 10.024], [8.035, 10.394, 12.046], [3.791, 2.546, 15.574], [2.578, 4.241, 9.758], [0.114, 3.766, 10.831], [2.347, 10.496, 7.351], [6.301, 5.845, 15.747], [4.578, 6.407, 7.83], [9.308, 3.16, 9.981], [8.833, 1.575, 10.074], [4.992, 5.516, 12.767], [5.648, 3.69, 10.662], [7.896, 7.128, 7.998], [5.435, 1.147, 6.762], [3.135, 2.264, 6.254], [9.962, 4.317, 7.042], [5.585, 0.924, 12.618], [4.354, 2.448, 8.656], [2.32, 7.533, 7.74], [6.473, 6.124, 6.072], [8.878, 5.3, 6.319], [1.109, 0.936, 5.235], [4.219, 8.516, 9.447], [0.96, 6.769, 8.215], [9.624, 3.639, 8.489], [4.681, 8.892, 6.965], [5.628, 5.337, 7.222], [1.809, 1.924, 9.056], [3.78, 10.468, 5.156], [1.401, 8.243, 11.661], [9.356, 2.219, 12.783], [1.153, 10.06, 9.768], [5.783, 5.532, 21.466], [7.038, 2.03, 23.048], [0.35, 2.036, 19.325], [6.098, 2.174, 19.361], [8.506, 5.534, 21.653], [5.784, 2.031, 21.466], [5.746, 0.281, 23.422], [3.484, 7.467, 18.101], [5.744, 7.287, 23.422], [1.724, 7.033, 18.997], [7.893, 5.266, 17.669], [9.505, 6.809, 19.721], [0.491, 3.783, 23.414], [9.622, 7.283, 21.941], [8.864, 8.788, 17.387], [1.744, 3.752, 19.108], [2.246, 9.097, 17.246], [7.528, 7.271, 16.713], [7.489, 1.384, 13.436], [7.04, 9.029, 23.048], [7.499, 6.473, 12.902], [3.258, 2.033, 21.662], [5.786, 9.028, 21.464], [9.62, 3.782, 21.94], [0.492, 0.282, 23.415], [4.839, 9.185, 17.696], [8.508, 9.032, 21.654], [10.186, 2.052, 17.404], [6.976, 0.283, 19.017], [4.37, 7.285, 21.952], [3.737, 7.68, 15.917], [8.187, 7.281, 23.471], [2.932, 3.783, 23.474], [4.429, 7.586, 19.812], [5.744, 3.785, 23.423], [4.446, 2.028, 18.118], [8.185, 3.783, 23.466], [1.783, 9.031, 23.047], [4.466, 0.126, 19.827], [0.49, 7.282, 23.415], [0.504, 4.96, 14.792], [9.776, 3.874, 19.826], [7.63, 5.595, 19.622], [3.805, 5.624, 17.526], [3.51, 0.275, 17.978], [0.534, 5.527, 21.458], [6.948, 8.557, 15.284], [1.784, 5.53, 23.046], [7.039, 5.533, 23.047], [1.792, 0.737, 18.833], [7.085, 2.53, 17.588], [8.799, 3.462, 15.354], [9.621, 0.283, 21.942], [3.256, 9.035, 21.662], [2.932, 0.283, 23.477], [3.256, 5.534, 21.66], [0.531, 2.03, 21.46], [8.187, 0.281, 23.469], [4.372, 0.283, 21.953], [9.759, 0.419, 19.776], [7.084, 4.017, 16.289], [0.357, 3.209, 15.926], [5.932, 9.117, 19.405], [4.372, 3.785, 21.95], [7.138, 3.778, 19.879], [3.52, 3.824, 18.251], [9.054, 6.609, 15.508], [0.533, 9.028, 21.46], [8.504, 2.032, 21.653], [1.785, 2.032, 23.046], [2.93, 7.283, 23.475], [0.53, 5.428, 19.293], [2.452, 9.606, 14.618], [0.219, 8.983, 18.821], [8.642, 8.443, 13.569], [4.048, 5.587, 14.876], [9.058, 4.654, 13.118], [8.216, 0.534, 16.897], [3.187, 10.116, 11.55], [0.81, 1.976, 14.475], [0.929, 7.479, 15.98], [6.702, 0.835, 15.136], [4.857, 9.769, 14.595], [2.346, 7.085, 13.928], [6.487, 0.109, 9.961], [4.984, 3.537, 16.137], [2.469, 3.186, 16.379], [6.848, 7.367, 18.749], [4.978, 9.624, 10.885], [6.83, 3.258, 13.316], [4.57, 3.759, 19.871], [4.936, 2.921, 12.35], [3.732, 3.022, 14.029]]}, "run_times": ["melt and quench of 2 cells with the learned potential PET-MAD, 64 runs (165 atoms): 2,070 to 5,464 s each on 4 vCPUs (AMD EPYC, Intel Xeon).", "r²SCAN relaxation, 128 runs (165 atoms): 116 to 907 s each on 16 vCPUs (AMD EPYC, Intel Xeon).", "HSE06 single point, 4 runs (165 atoms): 551 to 879 s each on 16 vCPUs (AMD EPYC, Intel Xeon)."]}